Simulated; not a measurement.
{"formula": "K3ReClF6", "space_group": "P4/mbm", "property": "dielectric response", "method": {"name": "r²SCAN finite displacements for the vibrations and the Born charges, by forces and Berry phases, and HSE06 perturbation theory for the electronic permittivity, at 0 K, in its magnetic order", "program": "dft", "known_error": "In our tests of this method on magnetic insulators in which HSE06 gave a value, most of them with a U, the electronic permittivity was typically 5% from the measured one (12 crystals, whose mean errors reached 10%), and the static one typically 7% (15, many measured at room temperature, whose mean errors reached 21%), but no tested crystal had a moment on a 4d or 5d metal."}, "notes": ["Perturbation theory here doesn't take r²SCAN with spin, so the electronic permittivity is HSE06's, on the same structure.", "The indices and the reflectance, at normal incidence, hold well below the gap and above the vibrations, and the polarisability is by Clausius and Mossotti's relation. A single permittivity is a mean over directions, and the single index and the reflectance follow from the mean electronic permittivity. The principal indices are listed lowest first, and the birefringence is their spread.", "Tensors have x along a and y in the plane of a and b, and a Born tensor is that of the atom at its site's listed position, with a row for each direction of the field. An element's sites are numbered in the structure's order.", "The listed frequencies are harmonic, at Γ and transverse, with each degenerate set given once, and a negative one is imaginary. Stability away from Γ wasn't calculated.", "The values leave out spin–orbit coupling.", "The remaining notes are on the crystal's structure and ground state.", "With spin–orbit coupling a gap in r²SCAN is usually too narrow, so it needn't be nearer the real one than the gap without.", "The magnetic orders were compared without spin–orbit coupling, which is strong on Re, and can change which is lowest.", "r²SCAN can choose the wrong magnetic order, or give one to a crystal that really has none."], "caution": "The crystal's structure or ground state is in some doubt; see the notes after the results.", "structure": {"cell": {"a": 8.187, "c": 5.991}, "sites": [["K", "2a", 0, 0, 0], ["K", "4h", 0.178, 0.678, 0.5], ["Re", "2d", 0, 0.5, 0], ["Cl", "2b", 0, 0, 0.5], ["F", "4g", 0.1693, 0.6693, 0], ["F", "8k", 0.3859, 0.8859, 0.2427]], "relaxed_in": "r²SCAN", "starting_structure": "a calculated one from the Materials Project"}, "values": {"static_permittivity": null, "electronic_permittivity": 2.15, "ionic_permittivity": null, "refractive_index": 1.47, "principal_refractive_indices": [1.46, 1.46, 1.482], "birefringence": 0.022, "reflectance_below_the_gap": 0.036, "electronic_polarisability_Å3_per_formula_unit": 13.3, "static_permittivity_tensor": null, "electronic_permittivity_tensor": [[2.13, 0, 0], [0, 2.13, 0], [0, 0, 2.2]], "born_charges_e": [{"site": "K1", "mean": 1.18, "tensor": [[1.16, 0.04, 0], [-0.04, 1.16, 0], [0, 0, 1.2]]}, {"site": "K2", "mean": 1.19, "tensor": [[1.17, 0.05, 0], [0.05, 1.17, 0], [0, 0, 1.22]]}, {"site": "Re", "mean": 3.72, "tensor": [[3.55, 0.08, 0], [0.08, 3.55, 0], [0, 0, 4.05]]}, {"site": "Cl", "mean": -1.05, "tensor": [[-1.01, 0.03, 0], [-0.03, -1.01, 0], [0, 0, -1.11]]}, {"site": "F1", "mean": -1.01, "tensor": [[-1.2, -0.59, 0], [-0.59, -1.2, 0], [0, 0, -0.63]]}, {"site": "F2", "mean": -1.05, "tensor": [[-0.91, -0.28, 0.45], [-0.28, -0.91, 0.45], [0.45, 0.45, -1.33]]}], "infrared_active_frequencies_cm-1": [-27, 10, 47, 63, 83, 98, 106, 165, 178, 202, 205, 213, 217, 235, 250, 519, 521, 559], "permittivity_that_each_adds": null, "other_optical_frequencies_cm-1": [-38, 16, 30, 49, 55, 88, 95, 99, 99, 139, 145, 157, 163, 182, 183, 186, 195, 202, 207, 219, 221, 258, 519, 528, 541, 552, 608, 609], "highest_polar_longitudinal_frequency_cm-1": 576}, "ground_state": {"method": "r²SCAN", "program": "dft", "energy_above_hull_meV_per_atom": 22, "magnetic_order": "ferromagnetic", "kind_of_order_is_decided_in_this_method": false}, "notes_on_the_results": {"notes": ["The static permittivity is too unsure to count as a result. A vibration at Γ is imaginary, at 38i cm⁻¹, so in r²SCAN the crystal would distort, unless zero-point motion or heat holds it. The ions' response holds only at a minimum. Moving the atoms along the vibration at 38i cm⁻¹ would lower the space group to P4/m. From the electrons and the real vibrations alone, the static permittivity would be 14.4 in the plane of a and b and 6.43 along c, with a mean of 11.7. That leaves out a polar vibration that came out imaginary or at zero, so a real crystal's value may be far higher for a field along that vibration's dipole.", "The lowest optical vibration's kinetic energy is 100% F, and the highest one's 100% F.", "By site, the lowest vibration's kinetic energy is 52% F1 and 48% F2.", "The structure's symmetry forbids piezoelectricity.", "For comparison, the crystal was relaxed again and calculated wholly in PBEsol, with a U of 2.5 eV on Re. Its volume there is 0.4% larger. Its gap on the k-mesh is then 3.07 eV. That gives a mean electronic permittivity of 2.29 and no firm static one, with the lowest vibration at 50i cm⁻¹. That relaxation, and any run in PBEsol with phonons or Berry phases, count in this record's times, but not in its values.", "The remaining notes are on the crystal's structure and ground state.", "The magnetic order is undecided, since the lowest states are too close to rank with confidence.", "The gap depends on the order: in r²SCAN and on the same k-points, another state, with opposed spins and no net moment, has a gap that is 0.06 eV wider.", "Without a U, the gap in r²SCAN of a compound with moments on an open d shell can be several times too narrow."]}, "run_times": {"this_property": ["r²SCAN finite-difference Γ-point phonons with their ground state (22 atoms, 24 k-points, spin-polarised): 57 s on 16 vCPUs (AMD EPYC).", "r²SCAN single point with Berry-phase polarisation, 8 runs (22 atoms, 36 k-points, spin-polarised): 19 to 37 s each on 4 vCPUs (AMD EPYC), summing to 4.0 min.", "r²SCAN single point with Berry-phase polarisation, 9 runs (22 atoms, 36 k-points, spin-polarised): 11 to 18 s each on 16 vCPUs (AMD EPYC), summing to 2.2 min.", "HSE06 single point (22 atoms, 8 k-points, spin-polarised): 18 s on 16 vCPUs (AMD EPYC).", "HSE06 DFPT permittivity and Born charges with their ground state (22 atoms, 8 k-points, further k-points of its own for the field's response, spin-polarised): 3.2 min on 32 vCPUs (AMD EPYC).", "PBEsol+U single point (22 atoms, 24 k-points, spin-polarised): 12 s on 4 vCPUs (AMD EPYC).", "PBEsol+U single point (22 atoms, 175 k-points, spin-polarised): 11 s on 16 vCPUs (AMD EPYC).", "PBEsol+U relaxation (22 atoms, 24 k-points, spin-polarised, 4 steps): 21 s on 4 vCPUs (AMD EPYC).", "PBEsol+U single point with band energies, 2 runs (22 atoms, 175 k-points, spin-polarised): 20 s (bands at 36 k-points) and 32 s (bands at 59 k-points) on 16 vCPUs.", "PBEsol+U DFPT Γ-point phonons, permittivity and Born charges with their ground state (22 atoms, 24 k-points, further k-points of its own for the field's response, spin-polarised): 99 s on 16 vCPUs (AMD EPYC).", "Together these used 3.6 vCPU-hours."]}}